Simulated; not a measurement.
{"formula": "Ba5Pt2In", "space_group": "Immm", "property": "optical response and colour of a metal", "method": {"name": "r²SCAN", "program": "dft", "known_error": "In our tests on 21 metals, its reflectance near 633 nm missed the measured one by 4 percentage points in the median, but by 19 to 28 in copper, TiN and AuAl₂, and in an earlier test by 38 in VN."}, "notes": ["The spectrum is that of independent particles, without local fields or spin–orbit coupling. The free electrons' damping isn't calculated, but taken as 0.1 eV. The transitions between bands are smeared by 0.1 eV, and their lifetimes, which would smooth peaks and dips, are left out.", "A reflectance is a flat surface's at normal incidence, and the colour is that of its mirror reflection in daylight. They and ε are means over polarisations. The film is free-standing and has that mean ε, and the sunlight is AM1.5G. The sphere is far smaller than the wavelength, and a value for a range is a mean over photon energy. The dip is the lowest clear local minimum from 390 to 750 nm, and its place is only rough.", "The lowest plasmon is taken as the first energy at which ε₁ rises through zero with an ε₂ under 2, or under 5 if that zero is sharp. The strongest peak of energy loss can lie far higher."], "structure": {"cell": {"a": 4.66, "b": 8.098, "c": 16.693}, "sites": [["Ba", "2a", 0, 0, 0], ["Ba", "8l", 0, 0.2353, 0.3488], ["Pt", "4i", 0, 0, 0.1896], ["In", "2d", 0.5, 0, 0.5]], "relaxed_in": "r²SCAN", "starting_structure": "a calculated one from the Alexandria database"}, "values": {"unscreened_plasma_energy_of_free_electrons_eV": 2.4, "least_unscreened_plasma_energy_over_polarisations_eV": 2.16, "polarisation_of_plasmon_and_onset": "along a", "lowest_plasmon_eV": 2.63, "interband_onset_eV": null, "width_of_clear_window_above_plasmon_eV": 0.0, "reflectance_percent": {"450 nm": 22, "550 nm": 39, "633 nm": 48, "650 nm": 49}, "permittivity_at_633_nm": {"ε1": -2.7, "ε2": 6.9}, "dip_in_reflectance": {"wavelength_nm": 460, "reflectance_percent": 22}, "interband_ε2": {"0.5 eV": 48, "0.75 eV": 32, "1 eV": 26, "1.25 eV": 21, "1.5 eV": 12, "2 eV": 6.6, "3 eV": 5.8, "5 eV": 4.3}, "plasmonic_quality_−ε1/ε2_at_633_nm": 0.39, "colour_CIELAB": {"L*": 69, "a*": 0, "b*": 21, "C*": 21}, "sunlight_absorbed_by_an_opaque_piece_percent": 49, "daylight_through_a_10_nm_film_percent": 56, "width_of_hyperbolic_range_eV": 0.0, "absorption_of_a_small_sphere_in_water_um2_per_um3": {"400 to 700 nm": 30, "700 to 1350 nm": 9.4}, "mean_interband_ε2_from_800_to_2500_nm": 26}, "ground_state": {"method": "r²SCAN", "program": "dft", "energy_above_hull_meV_per_atom": 80, "magnetic_order": "none"}, "notes_on_the_results": {"notes": ["The free electrons' plasma energy is 2.40 eV (2.8 along a, 2.2 along b and 2.2 along c). The plasmon is given for light polarised along a, where the crystal conducts best. With the transitions between bands, the lowest plasmon lies at 2.63 eV, where that polarisation's ε₁ rises through zero and ε₂, with the free electrons' part, is 3.1. With such a loss a zero counts only if its width is under a fifth of its energy, and this one's width is 0.45 eV. By axis, the lowest plasmons are: 2.63 eV along a, none under 8 eV (a zero at 0.88 eV is too damped) along b and none under 8 eV (a zero at 0.31 eV is too damped) along c.", "Up to 8 eV, the mean ε₂ of the transitions between bands has a local peak of 8.2 at 3.7 eV. For light polarised along a, the ε₂ of the transitions between bands is already over 1 at 0.3 eV, the lowest energy that is looked at, so no onset is given. It is over 1 at the plasmon, so no clear window, in which it would stay under 1, opens there.", "At 633 nm, by axis, ε is −6.0 + 5.6i along a, −1.8 + 8.4i along b and −0.21 + 6.7i along c. Depending on the polarisation, it reflects 63% along a, 45% along b and 36% along c, a contrast of 27 points.", "Between 0.5 and 5 eV, a small sphere of it in water absorbs with its most prominent peak at 2.46 eV, where its cross-section for each volume is 43 μm² per μm³ and ε is −2.1 + 3.5i for the polarisation that absorbs most. By 5 eV that cross-section has risen further, to 109. The sphere's plasmon needs ε₁ near −3.5 and a small ε₂.", "From 2.00 eV to 2.62 eV, ε₁ is negative for one polarisation and positive for another, and that is the widest of several such stretches. But to count as hyperbolic it has to be larger in size than ε₂ in both, and no such range is 0.05 eV wide. Within that stretch it comes nearest at 2.36 eV, where ε is −2.9 + 4.2i along a, −0.96 + 6.2i along b and 2.2 + 6.3i along c.", "The remaining notes are on the crystal's structure and ground state.", "Another structure of this formula, one built by analogy with a form of Ba₅InSi₂, in space group I4/mcm, lies 62 meV per atom below the crystal."]}, "run_times": {"this_property": ["r²SCAN single point with independent-particle optics (8 atoms, 192 k-points, 96-point k-mesh for the optics, 169 bands, k·p interpolation between the k-points): 2.5 min on 4 vCPUs (Intel Xeon)."]}}